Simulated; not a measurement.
{"formula": "MnNi3Rh4", "space_group": "Pmma", "property": "relaxed structure and formation energy", "method": {"name": "r²SCAN", "program": "dft", "known_error": "On magnetic metals in our tests, it missed measured formation enthalpies by 0.08 eV per atom and volumes by 2% on average. Its competing phases and elements may have used any of our builds. Put on one zero, their energies agreed within 0.13 meV per atom in nine of ten, but about one magnetic run in fifty ended in another state."}, "notes": ["A learned potential took the relaxation's first steps, and DFT finished it. No distortion of lower symmetry was looked for, except any that an order of spins or orbitals brings, so the crystal may be unstable against one.", "The hull is built from a list of measured and predicted phases of these elements, in the same method. Most of those were relaxed by a learned potential and then loosely by DFT, which in a few left the potential's cell as it was.", "In our tests the cohesive energies of 22 transition metals missed by 0.4 eV per atom on average, and a compound carries its elements' errors in proportion.", "The states at the Fermi level are averaged over about 0.1 eV.", "A label such as Ni1 counts that element's sites, in the structure's order.", "The formation energy is relative to antiferromagnetic δ-Mn (lower in r²SCAN than its usual form), ferromagnetic fcc Ni and fcc Rh.", "Our list of phases has no other structure of this formula, so none was compared.", "r²SCAN can give a metal moments that are too large, or that the real one lacks, and can choose the wrong order."], "caution": "Some of these results are doubtful; see the notes after them.", "values": {"formation_energy_eV_per_atom": -0.058, "energy_above_hull_meV_per_atom": 59, "cohesive_energy_eV_per_atom": 4.93, "band_gap_eV": 0.0, "states_at_fermi_level_per_eV_per_atom": 1.03, "unenhanced_sommerfeld_coefficient_mJ_per_K2_per_mol_of_atoms": 2.44, "density_g_per_cm3": 10.49, "volume_Å3_per_atom": 12.71, "magnetic_order": "ferrimagnetic", "kind_of_order_is_decided_in_this_method": true, "net_moment_μB_per_formula_unit": 5.13, "dimensions_of_bonding": 3, "is_polar": false, "nearest_neighbours_Å": {"Ni–Rh": 2.54, "Mn–Rh": 2.6}, "neighbours": {"Mn": "8 Rh (4 at 2.60 and 4 at 2.61 Å) and 4 Ni (2 at 2.66 and 2 at 2.67 Å) [cuboctahedron]", "Ni1": "8 Rh at 2.59 Å, 2 Ni at 2.62 Å and 2 Mn at 2.67 Å [cuboctahedron]", "Ni2": "8 Rh (2 at 2.60, 4 at 2.61 and 2 at 2.62 Å), 2 Mn at 2.66 Å and 2 Ni at 2.67 Å [anticuboctahedron]", "Ni3": "8 Rh (2 at 2.54, 4 at 2.60 and 2 at 2.65 Å) and 4 Ni (2 at 2.62 and 2 at 2.67 Å) [anticuboctahedron]", "Rh1": "6 Ni (2 at 2.59, 2 at 2.60 and 2 at 2.61 Å), 2 Mn at 2.61 Å and 4 Rh (1 at 2.63, 2 at 2.66 and 1 at 2.70 Å) [cuboctahedron]", "Rh2": "6 Ni at 2.54 to 2.65 Å, 2 Mn at 2.60 Å and 4 Rh (1 at 2.64, 2 at 2.66 and 1 at 2.70 Å) [anticuboctahedron]"}, "lowest_mixture_of_other_formulas": [{"formula": "MnRh7", "space_group": "Fm-3m", "share_of_atoms": 0.571, "formation_energy_eV_per_atom": -0.129, "structure_is_by_analogy": true}, {"formula": "MnNi3", "space_group": "Pm-3m", "share_of_atoms": 0.214, "formation_energy_eV_per_atom": -0.203, "structure_is_from": "the Materials Project"}, {"formula": "Ni", "share_of_atoms": 0.214}], "energy_above_that_mixture_meV_per_atom": 59}, "structure": {"cell": {"a": 8.528, "b": 5.337, "c": 4.469}, "sites": [["Mn", "2a", 0, 0, 0], ["Ni", "2b", 0, 0.5, 0], ["Ni", "2e", 0.25, 0, 0.3548], ["Ni", "2f", 0.25, 0.5, 0.3416], ["Rh", "4h", 0, 0.2533, 0.5], ["Rh", "4k", 0.25, 0.2528, 0.8564]], "relaxed_in": "r²SCAN", "before_relaxation": {"source": "a calculated one from the Alexandria database", "space_group": "Pmma", "cell": {"a": 8.537, "b": 5.414, "c": 4.466}, "sites": [["Mn", "2a", 0, 0, 0], ["Ni", "2b", 0, 0.5, 0], ["Ni", "2e", 0.25, 0, 0.359], ["Ni", "2f", 0.25, 0.5, 0.3491], ["Rh", "4h", 0, 0.2507, 0.5], ["Rh", "4k", 0.25, 0.2531, 0.8624]]}}, "notes_on_the_results": {"notes": ["In its magnetic order, a distortion shifts atoms by up to 0.04 Å, which is averaged out in the structure that is given."]}, "run_times": {"relaxation_and_ground_state": ["The learned potential PET-OMat, first guess at the structure, which DFT may not use (16 atoms): 10 s on 4 vCPUs (AMD EPYC).", "r²SCAN single point (16 atoms, 48 k-points, spin-polarised): 27 s on 4 vCPUs (Intel Xeon).", "r²SCAN single point, 18 runs (spin-polarised): from 13 s (16 atoms, 192 k-points, light settings) to 67 s (32 atoms, 75 k-points, light settings) on 16 vCPUs, summing to 12 min.", "r²SCAN relaxation, 4 runs (spin-polarised): from 30 s (16 atoms, 180 k-points, 5 steps) to 78 s (32 atoms, 108 k-points, 5 steps) on 16 vCPUs (Intel Xeon), summing to 3.5 min.", "r²SCAN single point, 4 runs (32 atoms, spin-polarised, light settings): from 46 s (90 k-points) to 2.6 min (84 k-points) on 16 vCPUs (Intel Xeon), summing to 5.1 min.", "r²SCAN relaxation (32 atoms, 120 k-points, spin-polarised, 6 steps): 38 min on 16 vCPUs (Intel Xeon).", "r²SCAN single point with band energies (32 atoms, 240 k-points, bands at 112 k-points, spin-polarised): 84 s on 16 vCPUs (AMD EPYC).", "Together these used 16 vCPU-hours."]}}